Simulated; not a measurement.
{"formula": "VI2", "space_group": "P-3m1", "property": "electric field gradients and quadrupole couplings", "method": {"name": "r²SCAN+U+rVV10 (U = 1 eV on V)", "program": "dft", "known_error": "In our tests on 74 crystals, none a known magnet or with a U, 83 quadrupole couplings lay typically 10% from the measured ones, but small ones can be far off, and in four salts with nearly degenerate d orbitals Fe's Mössbauer splittings were mostly 1.6 to 3 times too large."}, "notes": ["The gradients are for atoms at rest. Vzz is the tensor's principal value of largest size. A coupling is the size of eQVzz/h, for the isotope's tabulated quadrupole moment Q (Stone, IAEA, INDC(NDS)-0833, 2021).", "Spin–orbit coupling is left out, which can move the gradients at and beside I. In our tests it moved some heavy elements' by next to nothing, and Bi's in Bi₂Se₃ by over half.", "The remaining notes are on the crystal's structure and ground state.", "In our tests on five chlorides and bromides, the gap in r²SCAN with a U was up to 1.5 eV too narrow.", "r²SCAN+U+rVV10 can choose the wrong magnetic order, or give one to a crystal that really has none."], "caution": "The crystal's structure or ground state is in some doubt; see the notes after the results.", "structure": {"cell": {"a": 4.085, "c": 6.762}, "sites": [["V", "1a", 0, 0, 0], ["I", "2d", "1/3", "2/3", 0.2397]], "relaxed_in": "r²SCAN+U+rVV10 (U = 1 eV on V)", "starting_structure": "a calculated one from the Materials Project"}, "values": {"sites": {"V": {"Vzz_1e21_V_per_m2": 0.22, "asymmetry": 0.69, "isotope": "51V", "quadrupole_coupling_size_MHz": 0.277, "highest_NQR_line_MHz": 0.056}, "I": {"Vzz_1e21_V_per_m2": -6.54, "asymmetry": 0.04, "isotope": "127I", "quadrupole_coupling_size_MHz": 109, "highest_NQR_line_MHz": 32.6}}}, "ground_state": {"method": "r²SCAN+U+rVV10", "program": "dft", "energy_above_hull_meV_per_atom": 0, "magnetic_order": "antiferromagnetic", "kind_of_order_is_decided_in_this_method": false}, "notes_on_the_results": {"notes": ["Among the atoms of I, Vzz lies along 2 different directions.", "By Löwdin's projections, I's p orbital along the axis of Vzz holds 1.83 electrons, and the two across it 1.78 each on average. These counts move charge from anions to cations, so they compare only between sites with like neighbours, and to about 0.03 electron. In our tests an imbalance of under 0.2 electron followed the gradient poorly.", "The gradients are those of the magnetic state, whose order, uneven filling of the orbitals or slight distortion can give a site a gradient or an asymmetry that the structure's symmetry forbids. Where it makes a site's atoms differ, the largest is given. Vzz runs from −6.54 to −4.85 at I. An NQR line leaves out the hyperfine field of that order, which would split it.", "The remaining notes are on the crystal's structure and ground state.", "In its magnetic order, a distortion strains the crystal by up to 0.5% and shifts atoms by up to 0.02 Å, which is averaged out in the structure that is given."]}, "run_times": {"this_property": ["r²SCAN+U+rVV10 single point with electric field gradients (12 atoms, 144 k-points, spin-polarised): 28 s on 16 vCPUs (AMD EPYC).", "r²SCAN+U+rVV10 single point (12 atoms, 144 k-points, spin-polarised): 40 s on 16 vCPUs (AMD EPYC).", "Together these used 18 vCPU-minutes."]}}